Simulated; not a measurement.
{"formula": "VRh4Ge2", "space_group": "R-3m", "property": "altermagnetism and spin splitting", "method": {"name": "r²SCAN", "program": "dft", "known_error": "Its classing of a given order agreed with a second analysis for all 137 antiferromagnets in our tests, so it is as sure as the calculated order and structure."}, "notes": ["The remaining notes are on the crystal's structure and ground state.", "r²SCAN can give a metal moments that are too large, or that the real one lacks, and can choose the wrong order."], "structure": {"cell": {"a": 4.168, "c": 20.425}, "sites": [["V", "3a", 0, 0, 0], ["Rh", "6c", 0, 0, 0.124], ["Rh", "6c", 0, 0, 0.3739], ["Ge", "6c", 0, 0, 0.2455]], "relaxed_in": "r²SCAN", "starting_structure": "a calculated one from the Alexandria database"}, "values": {"is_altermagnet": false, "largest_spin_moment_within_a_sphere_μB": 1.13}, "ground_state": {"method": "r²SCAN", "program": "dft", "energy_above_hull_meV_per_atom": 36, "magnetic_order": "antiferromagnetic"}, "notes_on_the_results": {"notes": ["In the calculated order, spins are opposed in 2/3 of the V–V pairs at 4.17 Å. The real crystal's pattern can be another.", "It isn't an altermagnet, since a translation takes one spin's atoms to the other's, which makes the two spins' bands the same at every k-point. None of the orders that were searched is one."]}}